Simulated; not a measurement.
{"formula": "Mn3CuN", "space_group": "Pm-3m", "property": "magnetic moments under pressure", "method": {"name": "r²SCAN, from cells of slightly less and more volume with the shape and atoms relaxed, at 0 K", "program": "dft", "known_error": "In our tests of r²SCAN on three strongly magnetic metals, the net moment's fall with pressure was within 12% of the measured one in two of them, but three times too small in YFe₂, and in 29 crystals whose d ln m/d ln V was 1 or more, another meta-GGA found no magnetic order in half, and typically differed by a factor of two in the rest."}, "notes": ["r²SCAN can give V, Cr or Mn moments that are too large, or that the real metal lacks, and may then make it far too soft. In one test, on ten metals in which a third or more of the atoms were of those elements and had at least 1 μB, three bulk moduli were 24 to 43% below the measured ones, and the rest within 18%.", "The remaining notes are on the crystal's structure and ground state.", "r²SCAN can give a metal moments that are too large, or that the real one lacks, and can choose the wrong order.", "r²SCAN's large moments on Mn made several metals' volumes over 5% too large in our tests."], "caution": "The crystal's structure or ground state is in some doubt; see the notes after the results.", "structure": {"cell": {"a": 3.936}, "sites": [["Mn", "3c", 0, 0.5, 0.5], ["Cu", "1a", 0, 0, 0], ["N", "1b", 0.5, 0.5, 0.5]], "relaxed_in": "r²SCAN", "starting_structure": "a calculated one from the Materials Project"}, "values": {"log_moment_slope_with_log_volume": 0.47, "hydrostatic_bulk_modulus_GPa": 149}, "ground_state": {"method": "r²SCAN", "program": "dft", "energy_above_hull_meV_per_atom": null, "magnetic_order": "ferromagnetic", "kind_of_order_is_decided_in_this_method": false}, "notes_on_the_results": {"notes": ["With 0.5% less and more volume (steps of 0.005 in ln V), and the shape and atoms relaxed, in the same magnetic order, the pressure changes by +0.746 and −0.743 GPa, which is a bulk modulus of 149 GPa.", "The integral of the spin density's size, which is 2.37 μB per atom, changes by −0.24% when squeezed and by +0.23% when stretched, so d ln m/d ln V is 0.47. The net moment changes by −0.0171 and +0.0148 μB per formula unit.", "The usual steps of 2%, with a looser tolerance on the forces, were set aside, since their modulus differed from the one that their energies imply. The cause may be numerical, but these results may also hold only for small changes of volume.", "Its elastic constants, which are themselves uncertain, give a hydrostatic bulk modulus that differs by over 5%, so the modulus and any slopes are rough.", "The three cells that give the values were all relaxed in the DFT code. The run times, inputs and messages also cover those of the larger steps.", "The remaining notes are on the crystal's structure and ground state.", "Learned potentials relaxed some other structures of this formula and put them higher, and DFT didn't calculate them, so one may still be lower.", "The magnetic order is undecided, since the lowest states are too close to rank with confidence."]}, "run_times": {"this_property": ["r²SCAN relaxation in a fixed cell, 6 runs (5 atoms, 1,458 k-points, spin-polarised, 1 step): 26 to 34 s each on 4 vCPUs (Intel Xeon), summing to 3.1 min."]}}